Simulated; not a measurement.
{"formula": "Ca2Ga2O5", "space_group": "Ima2", "property": "barrier to an ion's migration", "of": {"ion": "Ca", "charge": 2, "mechanism": "vacancy", "path": "the easiest"}, "method": {"name": "HSE06 in a supercell, on paths from nudged elastic bands in the learned potential PET-MAD", "program": "The DFT code, with UPET 0.3.1 and ASE 3.30 for the paths", "known_error": "In our tests on 21 barriers of charged defects in insulators, nearly all of them vacancies, HSE06 missed the measured one by 0.16 eV on average and was too low in 17, where r²SCAN missed by 0.13 eV."}, "notes": ["The barrier is the least energy, above the lowest form of one isolated vacancy, at which the hops that were found join into an endless path. The energy to make the vacancy, its binding to other defects, and zero-point motion are left out.", "The supercell has 72 atoms and repeats every 7.7 Å, with the crystal's lattice held. The vacancy is made by removing Ca²⁺, against a uniform background charge, so no polaron goes with it. The lattice is r²SCAN's, and HSE06's own could give another barrier. The potential has no notion of charge, so its own energies may be those of another charge.", "The potential's own figures and the size corrections come from structures that the learned potential PET-MAD relaxed and DFT didn't. The potential was trained on r²SCAN, and has no notion of charge.", "Each energy has its own size correction, for the strain between the defect and its periodic copies, which the potential finds in a cell of 288 atoms. By a sum over point charges, the charge's interaction with its copies makes the barrier too high by about 2.9 eV divided by the static permittivity, which wasn't calculated.", "HSE06 samples the supercell's whole zone with one special k-point.", "The search follows a limited number of forms and hops, and can miss a lower path.", "Fixed settings of the search for hops, unless a run says otherwise: BFGS relaxes the defect's forms to 0.015 eV/Å or for 150 steps, whichever comes first. Each hop is first relaxed halfway along, in up to 5 of the roomiest ways past the atoms in between. Only hops that may bear on a barrier, and a few more, get a band, by one of those ways. Another way gets one only if its middle lies below that band's top, so a lower way can be missed. A band starts with 5 to 9 images between its ends, and has springs of 1 eV/Å² and the improved tangent. FIRE moves it to 0.3 eV/Å or for 25 steps, and then, with its top image climbing and looser limits for the others, to 0.04 eV/Å or for 80 steps. A band that passes a resting place is split there. A top image that hasn't settled is then moved on its own, by BFGS. A hop is given up if its ends relax to other places, if over 0.12 eV/Å is left on its top image, or if an atom jumps over 2.2 Å between images. In a larger cell BFGS relaxes each form and saddle to 0.01 eV/Å or for 110 steps, with a saddle kept from moving along its band. Any band still running 120 minutes into the search is stopped, and so is any relaxation at 180 minutes.", "Fixed settings of DFT's correction of a hop: it takes up to 10 quasi-Newton steps, which start from the potential's force constants and move no atom over 0.2 Å. They end once the next is predicted to change the energy by under 0.02 eV, or 0.06 after the last that is allowed, and that change is added. A saddle whose first forces reach 0.15 eV/Å (rms) is also tested by a step off it, if any step is left. HSE06 takes its own such steps after the semilocal functional's, from that one's geometry and force constants wherever it has settled the cell.", "The remaining notes are on the crystal's structure and ground state.", "The gap in r²SCAN is typically 20 to 30% too narrow, by our tests."], "caution": "Some of these results are doubtful; see the notes after them.", "structure": {"cell": {"a": 14.58, "b": 5.571, "c": 5.352}, "sites": [["Ca", "8c", 0.1071, 0.0276, 0], ["Ga", "4a", 0, 0, 0.4883], ["Ga", "4b", 0.25, 0.5707, 0.0353], ["O", "4b", 0.25, 0.6237, 0.3853], ["O", "8c", 0.0142, 0.7457, 0.24], ["O", "8c", 0.1411, 0.0701, 0.4578]], "relaxed_in": "r²SCAN", "starting_structure": "a calculated one from the Materials Project"}, "values": {"barrier_eV": 1.73, "path_crosses_the_crystal": "along c", "hops_calculated_in_DFT": [{"between": "two Ca sites", "length_Å": 3.65, "direction": "in the bc plane", "saddle_above_the_lowest_form_eV": 1.73}], "neighbours_of_the_moving_ion": {"at_the_limiting_saddle": "3 O at 2.14 to 2.20 Å, 1 more O at 2.71 Å and 4 Ga at 2.84 to 3.15 Å", "nearest_other_atom_there": "O at 3.19 Å", "nearest_O_there_had_they_not_moved": "1.66 to 2.18 Å", "nearest_O_when_it_is_on_its_lattice_site": "7 at 2.31 to 2.56 Å"}, "size_correction_in_the_barrier_eV": -0.18, "by_the_learned_potential_alone": {"barrier_eV": 1.57, "energies_along_the_limiting_hop_without_size_correction_eV": [0.0, 0.22, 0.77, 1.4, 1.75, 1.37, 0.78, 0.23, 0.0], "limiting_hop_bows_by_Å": 0.5}}, "ground_state": {"method": "r²SCAN", "program": "dft", "energy_above_hull_meV_per_atom": 9, "magnetic_order": "none"}, "notes_on_the_results": {"notes": ["For comparison, r²SCAN by the DFT code puts the limiting saddle 1.77 eV above the same form of the vacancy, with the same correction for the cell's size, where HSE06 has 1.73.", "On the vacancy and the saddle as r²SCAN had relaxed them, HSE06 found forces of 0.04 and 0.05 eV/Å (rms), for which the change from relaxing, under 0.02 eV, was only estimated.", "Of 6 candidate hops, the potential has a finished band for each. With no correction for the cell's size, it has the limiting hop's top at 1.75 eV. The lowest hops that this calculation left to the potential are one of 4.17 Å along a, with its top at 1.79 eV; one of 3.14 Å in the ab plane, at 2.22 eV; one of 4.09 Å along ⟨011⟩, at 2.62 eV.", "HSE06's barrier was sought only for the easiest path. In the semilocal functional, the easiest path takes 1.77 eV, and joining hops into one network in all three directions takes 1.84 eV, by a calculation that rests partly on structures which only the potential relaxed.", "In the supercell the potential has 1.75 eV for the saddle that limits its own easiest path, and on the same structures, with no atom moved, a second potential, PET-OMat, has 1.75 eV."]}, "run_times": {"this_property": ["HSE06 single point, 3 runs: from 18 s (18 atoms, 16 k-points) to 69 s (71 atoms, 1 k-point, charged cell) on 16 vCPUs (AMD EPYC), summing to 2.0 min.", "r²SCAN single point, 8 runs: from 8 s (18 atoms, 16 k-points) to 24 s (71 atoms, 1 k-point, charged cell) on 4 vCPUs (AMD EPYC), summing to 2.5 min.", "The learned potential PET-MAD, relaxations and nudged elastic bands for a vacancy's hops, then single points of the smaller cell in PET-OMat (71 atoms, at least 6 paths, minima and saddles relaxed again with 287 atoms): 32 min on 16 vCPUs (AMD EPYC).", "The learned potential PET-MAD, finite-difference Hessian to precondition DFT's steps, 2 runs (71 atoms): 82 to 84 s each on 4 vCPUs (AMD EPYC).", "Together these used 9.3 vCPU-hours."]}}